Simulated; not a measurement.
{"formula": "La2Pd4CuSb3", "space_group": "P-4m2", "property": "plasma frequency and Fermi velocity", "method": {"name": "r²SCAN", "program": "The DFT code and BoltzTraP2 26.3.1", "known_error": "In our tests on 28 metals, its plasma frequencies missed the measured ones by 13% in the median and were mostly too high, most of all in the magnets Fe and FeSn, at 1.7 and 2.6 times the measured."}, "notes": ["BoltzTraP2 interpolated the bands from 252 irreducible k-points. The sums over the Fermi surface are at 300 K, without spin–orbit coupling. The plasma frequency is Drude's, unscreened. All electrons are taken to have one mean free path λ, which isn't calculated. Correlations that make electrons heavier are left out."], "values": {"plasma_frequency_eV": 3.48, "rms_fermi_velocity_1e5_m_per_s": 5.45, "resistivity_times_mean_free_path_1e-16_ohm_m2": 23.1, "lowest_plasma_frequency_eV": 2.05, "highest_plasma_frequency_eV": 4.0, "resistivity_times_mean_free_path_along_best_axis_1e-16_ohm_m2": 17.6, "resistivity_times_mean_free_path_along_worst_axis_1e-16_ohm_m2": 63.2}, "structure": {"cell": {"a": 4.552, "c": 10.465}, "sites": [["La", "2g", 0, 0.5, 0.249], ["Pd", "1a", 0, 0, 0], ["Pd", "1b", 0.5, 0.5, 0], ["Pd", "2g", 0, 0.5, 0.6167], ["Cu", "1c", 0.5, 0.5, 0.5], ["Sb", "1d", 0, 0, 0.5], ["Sb", "2g", 0, 0.5, 0.8645]], "relaxed_in": "r²SCAN", "starting_structure": "a calculated one from the Alexandria database"}, "ground_state": {"method": "r²SCAN", "program": "dft", "energy_above_hull_meV_per_atom": 16, "magnetic_order": "none"}, "notes_on_the_results": {"notes": ["The plasma frequency is 4.00 eV in the ab plane and 2.05 along c, with a root mean square of 3.48. On their own k-mesh, these sums have 0.34 states per eV and atom at the Fermi level.", "The resistivity times λ is 17.6 × 10⁻¹⁶ Ω m² in the ab plane and 63.2 along c, with a harmonic mean of 23.1."]}, "run_times": {"this_property": ["r²SCAN single point with band energies (10 atoms, 196 k-points, bands at 50 k-points): 29 s on 4 vCPUs (AMD EPYC).", "r²SCAN single point with band energies, 4 runs (10 atoms, 196 k-points): from 13 s (bands at 105 k-points) to 37 s (bands at 320 k-points) on 16 vCPUs (AMD EPYC), summing to 98 s.", "BoltzTraP2, band interpolation and Boltzmann transport, 3 runs (10 atoms, 6 bands): from 4 s (50 irreducible k-points) to 4 s (252 irreducible k-points) on 4 vCPUs (AMD EPYC), summing to 12 s.", "Together these used 29 vCPU-minutes."]}}